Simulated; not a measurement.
{"formula": "CoTi2O5", "space_group": "C2/c", "property": "Bader charges", "method": {"name": "r²SCAN+U (U = 2.3 eV on Co and 1.4 eV on Ti), with Bader's analysis of the density", "program": "our DFT code", "known_error": "In our tests on over 100 crystals, our DFT code's and VASP's mean charges of an element differed by 0.01 e in the median, and by about 0.3 e at most, in perchlorates, where our DFT code's match a calculation with all the electrons."}, "notes": ["Sites are numbered by element in the order of the structure's list, and are given only where an element's atoms differ by 0.05 e or more.", "A Bader charge is not an oxidation state: in a salt it's usually smaller, and in an alloy it also counts how the atoms share the space.", "Our own script averages the atoms' charges, and gives any maximum of the density on a bond between two like atoms of a non-metal or metalloid to those atoms.", "The remaining notes are on the crystal's structure and ground state.", "In our tests on oxides, the gap in r²SCAN with a U missed measured ones by 0.5 eV on average, and was about as often too wide as too narrow.", "r²SCAN+U can choose the wrong magnetic order, or give one to a crystal that really has none."], "structure": {"cell": {"a": 10.023, "b": 5.147, "c": 7.046, "beta": 110.52}, "sites": [["Co", "4a", 0, 0, 0], ["Ti", "8f", 0.1333, 0.4846, 0.2182], ["O", "4e", 0, 0.2163, 0.25], ["O", "8f", 0.086, 0.3569, 0.944], ["O", "8f", 0.1946, 0.1735, 0.6656]], "relaxed_in": "r²SCAN+U (U = 2.3 eV on Co and 1.4 eV on Ti)", "starting_structure": "a calculated one from the Open Quantum Materials Database"}, "values": {"mean_charges_e": {"Co": 1.45, "Ti": 2.37, "O": -1.24}, "charges_of_unlike_sites_e": {"O1": -1.26, "O2": -1.26, "O3": -1.2}, "mean_basin_volumes_Å3": {"Co": 9.1, "Ti": 7.0, "O": 12.4}}, "ground_state": {"method": "r²SCAN+U", "program": "our DFT code", "energy_above_hull_meV_per_atom": 25, "magnetic_order": "antiferromagnetic"}, "notes_on_the_results": {"notes": ["The remaining notes are on the crystal's structure and ground state.", "The crystal lies 25 meV per atom above another structure of this formula, one from the Materials Project in space group Cmcm."]}, "run_times": {"this_property": ["Our DFT code, r²SCAN+U single point with Bader charges (32 atoms, 120 k-points, spin-polarised): 2.0 min on 16 vCPUs (AMD EPYC)."]}}